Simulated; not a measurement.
{"formula": "K3LiCd2F9", "space_group": "P-3m1", "property": "relaxed structure and formation energy", "method": {"name": "r²SCAN", "program": "dft", "known_error": "On oxides and halides in our tests, it missed measured formation enthalpies by 0.07 eV per atom and volumes by 1% on average. Its competing phases and elements may have used any of our builds. Put on one zero, their energies agreed within 0.13 meV per atom in nine of ten, but about one magnetic run in fifty ended in another state."}, "notes": ["A learned potential took the relaxation's first steps, and DFT finished it. No distortion of lower symmetry was looked for, except any that an order of spins or orbitals brings, so the crystal may be unstable against one.", "The hull is built from a list of measured and predicted phases of these elements, in the same method. Most of those were relaxed by a learned potential and then loosely by DFT, which in a few left the potential's cell as it was.", "The states at the Fermi level are averaged over about 0.1 eV.", "A label such as K1 counts that element's sites, in the structure's order.", "The formation energy is relative to bcc K, bcc Li, hcp Cd and F₂ molecules.", "Our list of phases has no other structure of this formula, so none was compared.", "Without a U, r²SCAN can turn an insulating oxide or halide with moments into a metal.", "r²SCAN can give a metal moments that are too large, or that the real one lacks, and can choose the wrong order."], "caution": "Some of these results are doubtful; see the notes after them.", "values": {"formation_energy_eV_per_atom": -2.618, "energy_above_hull_meV_per_atom": 19, "cohesive_energy_eV_per_atom": 3.56, "band_gap_eV": 0.0, "states_at_fermi_level_per_eV_per_atom": 0.18, "unenhanced_sommerfeld_coefficient_mJ_per_K2_per_mol_of_atoms": 0.42, "density_g_per_cm3": 3.87, "volume_Å3_per_atom": 14.86, "magnetic_order": "ferromagnetic", "kind_of_order_is_decided_in_this_method": false, "net_moment_μB_per_formula_unit": 1.0, "dimensions_of_bonding": 3, "is_polar": false, "nearest_neighbours_Å": {"Li–F": 2.02, "Cd–F": 2.12, "K–F": 2.88}, "neighbours": {"K1": "12 F (6 at 2.96 and 6 at 2.98 Å) [KF₁₂ cuboctahedron]", "K2": "12 F (3 at 2.88, 6 at 2.96 and 3 at 3.10 Å) [KF₁₂ cuboctahedron]", "Li": "6 F at 2.02 Å [LiF₆ octahedron]", "Cd": "6 F (3 at 2.12 and 3 at 2.16 Å) [CdF₆ octahedron, angles 86 to 93°]", "F1": "2 Cd at 2.16 Å (180° apart) and 4 K (2 at 2.96 and 2 at 3.10 Å)", "F2": "1 Li at 2.02 Å, 1 Cd at 2.12 Å and 4 K (1 at 2.88, 2 at 2.96 and 1 at 2.98 Å)"}, "shortest_distances_of_other_pairs_Å": {"K–Cd": 3.43, "K–Li": 3.59}, "lowest_mixture_of_other_formulas": [{"formula": "KCdF3", "space_group": "Pnma", "share_of_atoms": 0.667, "formation_energy_eV_per_atom": -2.707, "structure_is_from": "the Materials Project"}, {"formula": "KF2", "space_group": "I4/mmm", "share_of_atoms": 0.2, "formation_energy_eV_per_atom": -2.048, "structure_is_from": "our own calculations"}, {"formula": "LiF", "space_group": "Fm-3m", "share_of_atoms": 0.133, "formation_energy_eV_per_atom": -3.171, "structure_is_from": "the Materials Project"}], "energy_above_that_mixture_meV_per_atom": 19}, "structure": {"cell": {"a": 5.92, "c": 7.346}, "sites": [["K", "1a", 0, 0, 0], ["K", "2d", "1/3", "2/3", 0.3524], ["Li", "1b", 0, 0, 0.5], ["Cd", "2d", "1/3", "2/3", 0.8195], ["F", "3e", 0.5, 0, 0], ["F", "6i", 0.1599, 0.8401, 0.6611]], "relaxed_in": "r²SCAN", "before_relaxation": {"source": "a calculated one from the Alexandria database", "space_group": "P-3m1", "cell": {"a": 6.05, "c": 7.509}, "sites": [["K", "1a", 0, 0, 0], ["K", "2d", "1/3", "2/3", 0.3531], ["Li", "1b", 0, 0, 0.5], ["Cd", "2d", "1/3", "2/3", 0.8205], ["F", "3e", 0.5, 0, 0], ["F", "6i", 0.1608, 0.8392, 0.6615]]}}, "notes_on_the_results": {"notes": ["Through its 6 F, Li shares corners with 6 Cd. Through its 6 F, Cd shares corners with 3 Li and 3 Cd (Cd–F–Cd 180°). That count leaves out K.", "The magnetic order is undecided, since a rougher run with opposed spins, which are slight within the atomic spheres, ended near or below parallel spins and wasn't followed up.", "Its Fermi level lies about 0.2 eV below a gap of about 5.1 eV, with 1 hole between them for every 15 atoms."]}, "run_times": {"relaxation_and_ground_state": ["The learned potential PET-MAD, first guess at the structure, which DFT may not use (15 atoms): 10 s on 4 vCPUs (Intel Xeon).", "r²SCAN single point, 6 runs (15 atoms): from 10 s (100 k-points, light settings) to 31 s (100 k-points, spin-polarised, light settings) on 4 vCPUs (Intel Xeon), summing to 1.8 min.", "r²SCAN single point, 6 runs: from 5 s to 33 s (both of those: 30 atoms, 50 k-points, spin-polarised, light settings) on 16 vCPUs, summing to 93 s.", "r²SCAN relaxation (15 atoms, 240 k-points, spin-polarised, 5 steps): 19 s on 16 vCPUs (Intel Xeon).", "r²SCAN single point with band energies, 2 runs (15 atoms, 525 k-points, spin-polarised): 8 s (bands at 18 k-points) and 19 s (bands at 117 k-points) on 16 vCPUs.", "Together these used 45 vCPU-minutes."]}}